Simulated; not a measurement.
{"property": "formation energy and charge levels of a defect in a 2D semiconductor or insulator", "host": "monolayer PdSe₂ (pentagonal)", "formula": "PdSe2", "defect": "an adatom of Se", "symbol": "Se_ad", "series": ["Adatoms on monolayer PdSe₂, with what is put in changing", "Monolayers with Se as an adatom, with the host changing"], "method": "Plane-wave PAW DFT in our DFT code, on a free-standing monolayer that repeats only in its plane, with no symmetry and no vibrations. r²SCAN+rVV10 made 116 rough relaxations in a cell of 48 sites at one k-point, from different sites, remade bonds, random moves and net spins, and from the lowest neutral shapes among 120 relaxations in the learned potential PET-MAD and in another. r²SCAN+rVV10 relaxed the lowest few at each charge in the main cell of 72 sites at Γ, and HSE06, which has no dispersion here, relaxed the lowest few of those, and each charge's shape at the next. r²SCAN+rVV10 also tried HSE06's lowest. rev-vdW-DF2 relaxed only r²SCAN+rVV10's lowest, or failing that HSE06's. Each of these three functionals has its own lattice, which is held. Forces were brought under 0.025 eV/Å. The charges from −2 to +2 were tried. The screened hybrid is a single point on HSE06's structure. It is r²SCAN with a share of exact exchange that follows the sheet's calculated screening, from 7% at short range to 100% at long range. Spin–orbit coupling is only in the values that name it, which are single points with any moment along the normal. Each listed charge's lowest state in the main cell was tested by our DFT code's search for lower electronic states. A charged cell is corrected to a lone defect by our own form of the dielectric-slab correction (after Komsa and others, Phys. Rev. X 4, 031044), with r²SCAN+rVV10's static polarisabilities and the far atoms' potentials.", "lab_check_and_known_error": "This kind missed its lab check for levels, sites and ionisation energies, and passed it for the type of doping. The levels were measured by tunnelling in Mo and W dichalcogenides on substrates, while these sheets are free, and are themselves uncertain by 0.1 to 0.35 eV. With spin–orbit shifts added, HSE06's one-electron levels missed 21 measured depths by 0.30 eV on average (14% of the gap, against a mark of 10%), mostly by being shallower, and ordered 87% of clearly different pairs rightly. Its charge transition levels missed 12 by 0.29 eV (15%), the screened hybrid's by 0.27 (14%), and both ordered only 55% rightly. HSE06 had the measured type of doping in 24 of 26 cases, and the site, shape or spin in 10 of 14, some of them measured on thicker crystals, and two hosts' ionisation energies missed by 3% on average. Before doubtful measurements were set aside those were 25 of 29, 10 of 15 and, for three hosts, 6%. No formation energy was checked against a measurement. In r²SCAN+rVV10, and mostly in Mo and W dichalcogenides, a cell about twice as large moved formation energies and levels by 0.02 eV on average (under 1% of the mean energy or gap), though a shallow carrier's can move by 0.2. In that functional VASP repeated 49 formation energies to 0.02 eV on average (0.7% of their mean size), and 99 levels to under 0.01 eV (0.3% of the gap). In 59 cases from across this kind, a search with three times the starts found an HSE06 state that was over 0.1 eV lower (4% of a typical gap) at 10 of 195 charges, by up to 0.85 eV, though at none in a Mo or W dichalcogenide.", "definitions": "A defect counts as named while its guests stay near their sites and no other atom leaves its own by most of a bond. Other defects of the same atoms, such as swaps, weren't searched in full. Charge transition levels are thermodynamic, between the lowest shapes and spins found at each charge, and include the weakly screened energy of charging a sheet in vacuum. Of the band gaps, only the screened hybrid's and G₀W₀'s have that energy too, so a level just beyond another method's edge (a negative depth) can be inside a free sheet's gap. The screened hybrid's depths can be a few tenths of an eV too large, as its gap is mostly wider than G₀W₀'s and lacks spin–orbit coupling. A substrate or a dielectric would narrow the gap, and make donors and acceptors shallower. A carrier spreads over the cell if its mean weight on the outer half of the atoms is over 60% of that on all. A charge that is only such a carrier isn't counted, and a method that doesn't hold a charge has no value for its levels. A defect that is positive at mid-gap acts as a donor, and one that is negative as an acceptor, while a neutral one may still be a deep trap. There two charges are given where a level lies within 0.1 eV, and a neutral defect's spread carrier counts as given up. The screening length is 2π times the in-plane polarisability. One-electron levels are Kohn–Sham eigenvalues above that method's valence band, aligned by the far atoms with no charge correction. They're among the ten bands on either side of the last filled one, less those that spread over the cell. Without spin or spin–orbit coupling each holds two electrons. HSE06's solid reservoirs have r²SCAN+rVV10's cells, which are scaled to its own minimum unless they hold layers, chains or molecules. In a limit that is rich in one of the host's elements, the monolayer sets the other's, and no further compound is considered. A method in which the monolayer is unstable against its elements has no such limits. Heights count from the bent sheet, and nearest atoms are in Å from the defect's middle, with z along the normal. Moments are Hirshfeld's. A small v is a vacancy.", "notes": ["HSE06 suits metals poorly, so its formation energies that rest on metallic Pd are less sure, though the levels don't rest on that. In HSE06, r²SCAN+rVV10 and rev-vdW-DF2 that metal has a cohesion of about 3.0, 4.4 and 4.0 eV an atom.", "Se_ad(+1) is counted, in r²SCAN+rVV10 and the runs that start from it, with another shape. There: One Se lies 1.44 Å beyond the sheet's outer plane of atoms, with 1 Se at 2.33 Å and 1 Pd at 2.72 Å. The sheet bends by 0.3 Å across the cell.", "Se_ad(+1) bends or strains the whole cell, so its energy depends on the cell's size.", "In HSE06 the level to the charge +2 lies well inside the valence band, and isn't listed.", "In HSE06 the level to the charge -2 lies well inside the conduction band, and isn't listed.", "In the screened hybrid the charge +1 is stable over less than 0.15 eV, which is within the method's error."], "host_values": {"lattice_constants_Å": {"HSE06": [5.681, 5.846], "r²SCAN+rVV10": [5.642, 5.846], "rev-vdW-DF2": [5.678, 5.882]}, "bonds_in_HSE06_Å": {"Se–Se": [2.37], "Pd–Se": [2.43, 2.44]}, "band_gap_eV": {"HSE06": 2.21, "screened hybrid": 2.8, "r²SCAN+rVV10": 1.61, "rev-vdW-DF2": 1.39, "r²SCAN+rVV10 with spin–orbit coupling": 1.6, "G₀W₀ from r²SCAN, on HSE06's structure": 2.54}, "valence_band_from_the_vacuum_eV": {"HSE06": -5.97, "screened hybrid": -6.3, "r²SCAN+rVV10": -5.61, "rev-vdW-DF2": -5.6, "r²SCAN+rVV10 with spin–orbit coupling": -5.61}, "static_screening_length_in_r²SCAN+rVV10_Å": 28.5, "formation_energy_eV_per_formula_unit": {"HSE06": -1.3, "r²SCAN+rVV10": -0.51, "rev-vdW-DF2": -0.38}}, "formation_energy_when_neutral_eV": {"caution": "Some of these results are doubtful; see the notes after them.", "from solid Se (P3_121)": {"HSE06": 0.74, "r²SCAN+rVV10": 0.7, "rev-vdW-DF2": 0.67}, "Se-rich": {"HSE06": 0.74, "r²SCAN+rVV10": 0.7, "rev-vdW-DF2": 0.67}, "Pd-rich": {"HSE06": 1.39, "r²SCAN+rVV10": 0.96, "rev-vdW-DF2": 0.86}, "notes_on_the_results": {"caution": ["The defect bends or strains the whole cell, so its energies depend on the cell's size, and a substrate would change them."]}}, "energy_released_as_the_free_neutral_atom_joins_the_sheet_eV": {"HSE06": 1.62, "r²SCAN+rVV10": 2.0, "rev-vdW-DF2": 2.15}, "charge_with_the_Fermi_level_at_mid_gap": {"HSE06": "0", "screened hybrid": "0", "r²SCAN+rVV10": "0", "rev-vdW-DF2": "0"}, "charges_stable_within_the_gap": {"HSE06": [0], "screened hybrid": [1, 0, -1]}, "charge_transition_levels": [{"transition": "(+1/0)", "caution": "Some of these results are doubtful; see the notes after them.", "from_the_vacuum_eV": {"HSE06": -6.31, "screened hybrid": -6.26, "r²SCAN+rVV10": -6.25, "rev-vdW-DF2": -6.32, "r²SCAN+rVV10 with spin–orbit coupling": -6.24}, "above_the_valence_band_eV": {"HSE06": -0.34, "screened hybrid": 0.04, "r²SCAN+rVV10": -0.64, "rev-vdW-DF2": -0.72, "r²SCAN+rVV10 with spin–orbit coupling": -0.63}, "below_the_conduction_band_eV": {"HSE06": 2.55, "screened hybrid": 2.77, "r²SCAN+rVV10": 2.25, "rev-vdW-DF2": 2.11, "r²SCAN+rVV10 with spin–orbit coupling": 2.24}, "notes_on_the_results": {"caution": ["At the charge +1, r²SCAN+rVV10 has another shape or spin than HSE06, and rev-vdW-DF2 starts from that. At the charge +1 the carrier is lower when spread over the cell in r²SCAN+rVV10, where a higher state that holds it is counted."]}}, {"transition": "(0/-1)", "from_the_vacuum_eV": {"HSE06": -3.67, "screened hybrid": -3.8, "r²SCAN+rVV10": -3.81, "rev-vdW-DF2": -3.93, "r²SCAN+rVV10 with spin–orbit coupling": -3.81}, "above_the_valence_band_eV": {"HSE06": 2.31, "screened hybrid": 2.5, "r²SCAN+rVV10": 1.8, "rev-vdW-DF2": 1.67, "r²SCAN+rVV10 with spin–orbit coupling": 1.79}, "below_the_conduction_band_eV": {"HSE06": -0.1, "screened hybrid": 0.31, "r²SCAN+rVV10": -0.19, "rev-vdW-DF2": -0.28, "r²SCAN+rVV10 with spin–orbit coupling": -0.19}}], "agreement_of_the_methods": "HSE06, r²SCAN+rVV10 and rev-vdW-DF2 agree on the sign of the formation energy from the elements, and span 0.07 eV, or 9% of the largest. HSE06, screened hybrid, r²SCAN+rVV10 and rev-vdW-DF2 agree on its charge at mid-gap. From the vacuum, the 4 functionals' (+1/0) levels span 0.07 eV, or 3% of HSE06's gap. From the vacuum, the 4 functionals' (0/-1) levels span 0.26 eV, or 12% of HSE06's gap.", "states": [{"charge": 1, "method": "HSE06", "net_spin_μB": 1, "structure": "One Se lies 0.65 Å outwards and 0.85 Å sideways from a site of Se, with 2 Se at 2.30 and 2.39 Å and 1 Pd at 2.44 Å. From it, that site's other neighbours are 1 Pd at 3.61 Å. One Se lies 1.55 Å outwards and 1.27 Å sideways from a site of Se, with 1 Se at 2.30 Å and 1 Pd at 2.42 Å. The sheet bends by 0.5 Å across the cell.", "largest_moments_μB": ["Se 0.10", "Se 0.08", "Se 0.08", "Se 0.08"], "Bader_charges_e": ["Se +0.11", "Se -0.11"], "one_electron_levels_in_the_gap_eV": {"HSE06": ["2.06: up, empty, 58% on Se, 42% on Pd", "2.11: up, empty, 57% on Se, 43% on Pd", "0.16: down, empty, 74% on Se, 26% on Pd", "2.07: down, empty, 58% on Se, 41% on Pd", "2.13: down, empty, 57% on Se, 43% on Pd"], "r²SCAN+rVV10 with spin–orbit coupling": ["0.42: empty", "1.04: empty", "1.10: empty", "1.25: empty", "1.32: empty", "1.38: empty", "1.42: empty"]}, "charge_correction_eV": 0.63, "nearest_atoms": ["Se 1.00 -0.32 1.78", "Se -1.00 0.32 2.69", "Se 1.33 1.16 -0.07", "Pd 0.90 -2.41 0.51", "Pd -2.27 0.70 0.67", "Se -1.60 2.96 1.21", "Pd 3.69 0.55 0.23", "Se -2.56 -1.60 -0.07", "Se 3.02 -1.68 -0.48", "Se -1.34 -3.11 1.27", "Pd 0.73 3.45 0.48"], "next_states_found": [{"higher_by_eV": {"HSE06": 0.12}, "net_spin_μB": 1, "structure": "One Se lies 1.43 Å beyond the sheet's outer plane of atoms, with 1 Se at 2.33 Å and 1 Pd at 2.75 Å. The sheet bends by 0.3 Å across the cell."}, {"higher_by_eV": {"HSE06": 0.24}, "net_spin_μB": 1, "structure": "One Se lies 0.80 Å outwards and 0.87 Å sideways from a site of Se, with 2 Se at 2.29 and 2.39 Å and 1 Pd at 2.46 Å. From it, that site's other neighbours are 1 Pd at 3.69 Å. One Se lies 1.56 Å outwards and 1.30 Å sideways from a site of Se, with 1 Se at 2.29 Å and 1 Pd at 2.36 Å. The sheet bends by 0.7 Å across the cell."}]}, {"charge": 0, "method": "HSE06", "net_spin_μB": 0, "structure": "One Se lies 0.64 Å outwards and 0.86 Å sideways from a site of Se, with 2 Se at 2.30 and 2.40 Å and 1 Pd at 2.43 Å. From it, that site's other neighbours are 1 Pd at 3.62 Å. One Se lies 1.55 Å outwards and 1.23 Å sideways from a site of Se, with 1 Se at 2.30 Å and 1 Pd at 2.41 Å. The sheet bends by 0.5 Å across the cell.", "Bader_charges_e": ["Se +0.10", "Se -0.17"], "one_electron_levels_in_the_gap_eV": {"HSE06": ["2.15: empty, 58% on Se, 42% on Pd"], "r²SCAN+rVV10 with spin–orbit coupling": ["1.52 (×2): empty"]}, "nearest_atoms": ["Se 1.00 -0.32 1.74", "Se -1.00 0.32 2.70", "Se 1.31 1.21 -0.09", "Pd -2.31 0.74 0.72", "Pd 0.88 -2.36 0.44", "Se -1.60 2.99 1.26", "Pd 3.67 0.60 0.18", "Se -2.58 -1.53 -0.14", "Se 3.00 -1.63 -0.56", "Se -1.35 -3.03 1.25", "Pd 0.72 3.50 0.51"], "next_states_found": [{"higher_by_eV": {"HSE06": 0.1}, "net_spin_μB": 0, "structure": "One Se lies 0.90 Å outwards and 0.81 Å sideways from a site of Se, with 1 Se at 2.32 Å and 2 Pd at 2.47 and 2.50 Å. From it, that site's other neighbours are 1 Se at 3.30 Å. One Se lies 1.28 Å beyond the sheet's outer plane of atoms, bridging two atoms, with 2 Se at 2.32 and 2.35 Å. The sheet bends by 0.6 Å across the cell."}, {"higher_by_eV": {"HSE06": 0.27}, "net_spin_μB": 0, "structure": "One Se lies 2.05 Å beyond the sheet's outer plane of atoms, leaning from its nearest atom, with 1 Se at 2.23 Å."}]}, {"charge": -1, "method": "HSE06", "net_spin_μB": 1, "structure": "One Se lies 0.88 Å outwards and 0.90 Å sideways from a site of Se, with 1 Se at 2.29 Å and 1 Pd at 2.40 Å. From it, that site's other neighbours are 1 Se at 2.91 Å and 1 Pd at 3.70 Å. One Se lies 1.60 Å outwards and 1.28 Å sideways from a site of Se, with 1 Se at 2.29 Å and 1 Pd at 2.42 Å. The sheet bends by 0.5 Å across the cell.", "largest_moments_μB": ["Se 0.45", "Se 0.35"], "Bader_charges_e": ["Se -0.04", "Se -0.20"], "one_electron_levels_in_the_gap_eV": {"HSE06": ["0.08: up, filled, 72% on Se, 28% on Pd", "0.23: up, filled, 81% on Se, 19% on Pd", "1.18: up, filled, 85% on Se, 15% on Pd", "0.02: down, filled, 69% on Se, 31% on Pd", "0.05: down, filled, 74% on Se, 26% on Pd", "0.10: down, filled, 71% on Se, 29% on Pd", "0.39: down, filled, 82% on Se, 18% on Pd"], "r²SCAN+rVV10 with spin–orbit coupling": ["0.01 (×2): filled", "0.08 (×2): filled", "0.18: filled", "0.27: filled", "1.04: filled"]}, "charge_correction_eV": 0.71, "nearest_atoms": ["Se 0.95 -0.36 1.96", "Se -1.09 0.35 2.71", "Se 1.32 1.36 -0.35", "Pd 0.83 -2.32 0.58", "Pd -2.30 0.81 0.66", "Se -1.53 3.03 1.20", "Se -2.59 -1.49 -0.12", "Se 2.88 -1.52 -0.47", "Pd 3.61 0.70 0.19", "Se -1.42 -2.97 1.33", "Pd 0.73 3.61 0.34"], "next_states_found": [{"higher_by_eV": {"HSE06": 0.26}, "net_spin_μB": 1, "structure": "One Se lies 1.92 Å beyond the sheet's outer plane of atoms, bridging two atoms, with 1 Se at 2.37 Å and 1 Pd at 2.71 Å. Of the host's atoms, these have drawn apart: Se–Se from 2.37 to 2.93 Å. The sheet bends by 0.3 Å across the cell."}]}], "lowest_neutral_shapes_of_the_search": [{"method": "r²SCAN+rVV10, roughly, in the small cell", "above_the_lowest_eV": 0.0, "net_spin_μB": 0, "structure": "One Se lies 0.64 Å outwards and 0.84 Å sideways from a site of Se, with 2 Se at 2.31 and 2.43 Å and 1 Pd at 2.43 Å. From it, that site's other neighbours are 1 Pd at 3.61 Å. One Se lies 1.55 Å outwards and 1.28 Å sideways from a site of Se, with 1 Se at 2.31 Å and 1 Pd at 2.42 Å. The sheet bends by 0.4 Å across the cell."}, {"method": "r²SCAN+rVV10, roughly, in the small cell", "above_the_lowest_eV": 0.22, "net_spin_μB": 0, "structure": "One Se lies 0.90 Å outwards and 0.80 Å sideways from a site of Se, with 1 Se at 2.33 Å and 2 Pd at 2.48 and 2.50 Å. From it, that site's other neighbours are 1 Se at 3.32 Å. One Se lies 1.23 Å beyond the sheet's outer plane of atoms, bridging two atoms, with 2 Se at 2.33 and 2.37 Å. The sheet bends by 0.5 Å across the cell."}, {"method": "r²SCAN+rVV10, roughly, in the small cell", "above_the_lowest_eV": 0.28, "net_spin_μB": 0, "structure": "One Se lies 2.01 Å beyond the sheet's outer plane of atoms, leaning from its nearest atom, with 1 Se at 2.23 Å."}, {"method": "r²SCAN+rVV10, roughly, in the small cell", "above_the_lowest_eV": 0.3, "net_spin_μB": 0, "structure": "One Se lies 0.80 Å outwards and 0.84 Å sideways from a site of Se, with 2 Se at 2.28 and 2.44 Å and 1 Pd at 2.45 Å. From it, that site's other neighbours are 1 Pd at 3.66 Å. One Se lies 1.55 Å outwards and 1.34 Å sideways from a site of Se, with 1 Se at 2.28 Å and 1 Pd at 2.41 Å. The sheet bends by 0.6 Å across the cell."}], "run_times": ["r²SCAN+rVV10 single point in our DFT code (48 atoms): 26 s on 4 vCPUs (AMD EPYC).", "r²SCAN+rVV10 rough relaxations of the search, up to eight in turn, in our DFT code, 21 runs (49 atoms): 157 to 1,788 s each on 4 vCPUs (AMD EPYC, Intel Xeon).", "relaxations with a learned potential, and not DFT (49 atoms): 7 s on one shared H100.", "relaxations with the learned potential PET-MAD, and not DFT (49 atoms): 140 s on 16 vCPUs (AMD EPYC).", "r²SCAN+rVV10 single point in our DFT code, 6 runs (72 to 73 atoms): 30 to 132 s each on 16 vCPUs (AMD EPYC, Intel Xeon).", "r²SCAN+rVV10 relaxation in our DFT code, 14 runs (73 atoms): 71 to 398 s each on 16 vCPUs (AMD EPYC, Intel Xeon).", "HSE06 single point in our DFT code (72 atoms): 16 s on one H200.", "HSE06 relaxation in our DFT code, 11 runs (73 atoms): 15 to 30 s each on one H200.", "HSE06 relaxation in our DFT code, 9 runs (73 atoms): 159 to 736 s each on 16 vCPUs (AMD EPYC, Intel Xeon).", "HSE06 search for a lower electronic state in our DFT code, 2 runs (73 atoms): 30 to 38 s each on one H200.", "r²SCAN+rVV10 search for a lower electronic state in our DFT code, 5 runs (73 atoms): 196 to 351 s each on 16 vCPUs (AMD EPYC, Intel Xeon).", "screened hybrid single point in our DFT code (72 atoms): 26 s on one H200.", "screened hybrid single point with a search for a lower electronic state in our DFT code, 2 runs (73 atoms): 34 to 79 s each on one H200.", "rev-vdW-DF2 single point in our DFT code (72 atoms): 23 s on 16 vCPUs (AMD EPYC).", "rev-vdW-DF2 relaxation with a search for a lower electronic state in our DFT code, 4 runs (73 atoms): 69 to 162 s each on 16 vCPUs (AMD EPYC).", "r²SCAN+rVV10 spin–orbit single point in our DFT code (72 atoms): 11 s on one H200.", "r²SCAN+rVV10 spin–orbit single point with a search for a lower electronic state in our DFT code, 3 runs (73 atoms): 15 to 25 s each on one H200.", "HSE06 search for a lower electronic state in our DFT code, 2 runs (73 atoms): 792 to 876 s each on 32 vCPUs (Intel Xeon).", "screened hybrid single point with a search for a lower electronic state in our DFT code, 2 runs (73 atoms): 1,033 to 1,768 s each on 32 vCPUs (Intel Xeon).", "r²SCAN+rVV10 spin–orbit single point with a search for a lower electronic state in our DFT code (73 atoms): 183 s on 32 vCPUs (AMD EPYC)."]}